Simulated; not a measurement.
{"formula": "Cu2HgGeS4", "space_group": "Pmn2_1", "property": "large polarons", "method": {"name": "r²SCAN, by Fröhlich's model and Feynman's solution of it, from the band masses, the Born charges and the vibrations at Γ", "program": "dft", "known_error": "In our tests on six simple semiconductors and halides, the electrons' coupling lay within 20% of the value that follows from measurements in five (listed by Devreese, arXiv:cond-mat/0004497) and was half of it in CuCl (whose measured phonon we took from memory), and holes, edges of d or f bands and compounds of Pb, Bi or Po weren't tested."}, "notes": ["Spin–orbit coupling is left out. Where an edge is made of the levels of Hg, other than s levels, it can change that carrier's mass severalfold, and the other values change with the mass.", "Masses are in electron masses, at the polar phonons' energy from each band edge, and α is the Fröhlich coupling. The model leaves out short-range forces, which can trap a carrier whatever its α.", "Here k is in the reciprocal vectors of the cell that is given.", "The remaining notes are on the crystal's structure and ground state.", "The ground state's two gaps alone don't show whether spin–orbit coupling has inverted the bands.", "r²SCAN puts Cu's and Ag's filled d levels too high, so such a compound's gap is typically 0.6 to 1.1 eV too narrow, and can close."], "caution": "Some of these results are doubtful; see the notes after them.", "structure": {"cell": {"a": 7.705, "b": 6.544, "c": 6.315}, "sites": [["Cu", "4b", 0.2494, 0.17, 0], ["Hg", "2a", 0, 0.3448, 0.4949], ["Ge", "2a", 0, 0.6776, 0.0033], ["S", "2a", 0, 0.3433, 0.0911], ["S", "2a", 0, 0.7089, 0.6479], ["S", "4b", 0.2297, 0.8447, 0.1381]], "relaxed_in": "r²SCAN", "starting_structure": "a calculated one from the Materials Project"}, "values": {"electron_frohlich_coupling": 0.259, "electron_polaron_binding_meV": 5.7, "electron_polaron_mass_m_e": 0.1, "hole_frohlich_coupling": 0.658, "hole_polaron_binding_meV": 15, "hole_polaron_mass_m_e": 0.84, "mean_longitudinal_polar_phonon_meV": 22}, "ground_state": {"method": "r²SCAN", "program": "dft", "energy_above_hull_meV_per_atom": 1, "magnetic_order": "none"}, "notes_on_the_results": {"notes": ["ε∞ is 9.75 and ε₀ is 14.1, and 1/ε∞ − 1/ε₀, as a mean over directions, is 0.0315. The longitudinal polar modes that screen most lie between 6 and 47 meV. One mean stands for them only roughly.", "Electrons, at Γ: the conductivity mass is 0.098, and α uses ⟨√m⟩² = 0.094. Summed over the polar modes, α is 0.26, and with a mean phonon of 22 meV the length √(ħ/2mω) is 43.2 Å. The polaron is bound by 5.7 meV, and its mass is 0.10.", "Holes, at Γ: the conductivity mass is 0.70, and α uses ⟨√m⟩² = 0.71. Summed over the polar modes, α is 0.66, and with a mean phonon of 23 meV the length √(ħ/2mω) is 15.3 Å. The polaron is bound by 15.1 meV, and its mass is 0.84. With the band's anisotropy, the coupling adds to the polaron's mass, to first order, as α = 1.02 would in a round band. By direction and band, the masses run from about 0.12 to 1.9 or more, so one mass stands for them only roughly. Another valley at the zone-boundary point k = (0, 0.5, 0), 0.13 eV further from the gap, is left out.", "Each band within 0.12 eV of an edge is calculated out to 0.4 Å⁻¹ from it, and interpolated smoothly between the calculated directions. The conductivity mass is from the carriers' mean squared speed in those bands, by Boltzmann's weights. Their kT is set to two fifths of the phonons' energy, so that a parabolic band's current would be carried at that energy.", "For the coupling and the range of masses, a band is taken as a parabola in each direction, which understates α and the polaron's mass where it flattens further out. Where it doesn't reach the phonons' energy, the parabola is fitted where it comes nearest to that, and is rough. In the coupling, a split-off band counts by its Boltzmann factor at 300 K, or is left out if it's over 0.04 eV away and flat in some direction. A polaron's mass is the conductivity mass times the factor that Feynman's whole solution gives for the ellipsoid that best fits its band.", "With so narrow a calculated gap, ε∞ and a light band's mass can be far off, and the polarons' values with them.", "Spin–orbit coupling may invert the bands, and these values, which leave it out, could then be far off."]}, "run_times": {"this_property": ["r²SCAN DFPT Γ-point phonons, permittivity and Born charges with their ground state (16 atoms, 120 k-points, 1,200-point k-mesh for the field's response in a reduced basis): 15 min on 16 vCPUs (AMD EPYC).", "r²SCAN DFPT permittivity and Born charges with their ground state (16 atoms, 490 k-points, 5,184-point k-mesh for the field's response in a reduced basis): 14 min on 32 vCPUs (AMD EPYC).", "r²SCAN single point with band energies (16 atoms, 72 k-points, bands at 56 k-points): 14 s on 16 vCPUs (AMD EPYC).", "r²SCAN single point with band energies, 3 runs (16 atoms, 72 k-points, bands at 4 k-points): 27 to 47 s each on 4 vCPUs (AMD EPYC), summing to 1.7 min.", "Together these used 12 vCPU-hours."]}}